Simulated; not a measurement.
{"formula": "Pd2Au3Bi2", "space_group": "P-1", "property": "relaxed structure and formation energy", "method": {"name": "r²SCAN", "program": "dft", "known_error": "On compounds other than oxides and halides in our tests, it missed measured formation enthalpies by 0.06 eV per atom and volumes by 1.6% on average. Its competing phases and elements may have used any of our builds. Put on one zero, their energies agreed within 0.13 meV per atom in nine of ten, but about one magnetic run in fifty ended in another state."}, "notes": ["A learned potential took the relaxation's first steps, and DFT finished it. No distortion of lower symmetry was looked for, except any that an order of spins or orbitals brings, so the crystal may be unstable against one.", "The values with spin–orbit coupling rest on a further run, with no atom moved. All the others leave it out. In our tests on four compounds of Pb, formation energies lay 0.12 eV per atom below measured enthalpies on average without the coupling, and 0.03 below with it.", "The hull is built from a list of measured and predicted phases of these elements, in the same method. Most of those were relaxed by a learned potential and then loosely by DFT, which in a few left the potential's cell as it was.", "In our tests the cohesive energies of 22 transition metals missed by 0.4 eV per atom on average, and a compound carries its elements' errors in proportion.", "Without spin–orbit coupling, which lowers free atoms of Tl, Pb, Bi and Po, the cohesive energy is too high.", "The states at the Fermi level are averaged over about 0.1 eV.", "A label such as Au1 counts that element's sites, in the structure's order.", "The formation energy is relative to fcc Pd (ferromagnetic in r²SCAN, unlike the real metal; the moments lower that metal by about 10 meV per Pd atom), fcc Au and rhombohedral Bi.", "Our list of phases has no other structure of this formula, so none was compared."], "structure": {"cell": {"a": 4.356, "b": 5.384, "c": 6.703, "alpha": 104.34, "beta": 94.1, "gamma": 107.74}, "sites": [["Pd", "2i", 0.1554, 0.2501, 0.4446], ["Au", "1a", 0, 0, 0], ["Au", "2i", 0.357, 0.6892, 0.8172], ["Bi", "2i", 0.3028, 0.7249, 0.2791]], "relaxed_in": "r²SCAN", "before_relaxation": {"source": "a calculated one from the Alexandria database", "space_group": "P-1", "cell": {"a": 4.42, "b": 5.402, "c": 6.757, "alpha": 104.01, "beta": 93.67, "gamma": 108.56}, "sites": [["Pd", "2i", 0.1508, 0.2524, 0.4458], ["Au", "1a", 0, 0, 0], ["Au", "2i", 0.3571, 0.6912, 0.8162], ["Bi", "2i", 0.3134, 0.7288, 0.2794]]}}, "values": {"formation_energy_eV_per_atom": -0.084, "energy_above_hull_meV_per_atom": 87, "cohesive_energy_eV_per_atom": 3.37, "band_gap_eV": 0.0, "states_at_fermi_level_per_eV_per_atom": 0.39, "unenhanced_sommerfeld_coefficient_mJ_per_K2_per_mol_of_atoms": 0.92, "density_g_per_cm3": 14.16, "volume_Å3_per_atom": 20.46, "magnetic_order": "none", "formation_energy_with_spin_orbit_eV_per_atom": -0.031, "band_gap_with_spin_orbit_eV": 0.0, "states_at_fermi_level_with_spin_orbit_per_eV_per_atom": 0.42, "dimensions_of_bonding": 3, "is_polar": false, "nearest_neighbours_Å": {"Au–Au": 2.75, "Pd–Bi": 2.83}, "neighbours": {"Pd": "4 Bi at 2.83 to 3.05 Å, 4 Au at 2.84 to 2.89 Å and 3 Pd (1 at 2.92, 1 at 3.25 and 1 at 3.32 Å)", "Au1": "4 Au (2 at 2.75 and 2 at 2.79 Å), 2 Pd at 2.88 Å and 2 Bi at 3.11 Å", "Au2": "2 Au at 2.75 and 2.79 Å, 3 Pd (1 at 2.84, 1 at 2.85 and 1 at 2.89 Å) and 4 Bi at 2.96 to 3.30 Å", "Bi": "4 Pd at 2.83 to 3.05 Å and 5 Au at 2.96 to 3.30 Å"}, "shortest_distances_of_other_pairs_Å": {"Bi–Bi": 3.51}, "lowest_mixture_of_other_formulas": [{"formula": "PdBi", "space_group": "P6_3/mmc", "share_of_atoms": 0.571, "formation_energy_eV_per_atom": -0.298, "structure_is_from": "the Materials Project"}, {"formula": "Au", "share_of_atoms": 0.429}], "energy_above_that_mixture_meV_per_atom": 87}, "notes_on_the_results": {"notes": ["No lower state came from starting with parallel spins."]}, "run_times": {"relaxation_and_ground_state": ["The learned potential PET-MAD, first guess at the structure, which DFT may not use (7 atoms): 12 s on 4 vCPUs (AMD EPYC).", "r²SCAN single point, 2 runs (7 atoms): 13 s (72 k-points, spin-polarised) and 16 s (240 k-points, light settings) on 4 vCPUs (AMD EPYC).", "r²SCAN single point, 3 runs (7 atoms): from 9 s (240 k-points, spin-polarised, light settings) to 14 s (624 k-points) on 16 vCPUs (AMD EPYC), summing to 35 s.", "r²SCAN relaxation, 2 runs (7 atoms): 18 s (315 k-points, 5 steps) and 32 s (624 k-points, 6 steps) on 16 vCPUs (AMD EPYC).", "r²SCAN single point with band energies (7 atoms, 336 k-points, bands at 797 k-points): 22 s on 16 vCPUs (AMD EPYC).", "r²SCAN single point with density of states (7 atoms, 140 k-points, 1,120-point k-mesh for the density of states): 11 s on 16 vCPUs (AMD EPYC).", "r²SCAN+SOC single point with density of states (7 atoms, 140 k-points, 1,120-point k-mesh for the density of states): 71 s on 16 vCPUs (Intel Xeon).", "Together these used 53 vCPU-minutes."]}}